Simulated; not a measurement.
{"formula": "Ba4YSbO8", "space_group": "Cmmm", "property": "surface energy and band edges", "of": {"face": "(1 1 1)", "termination": "O, with 2 Ba at 0.48 Å beneath it as cut"}, "method": {"name": "r²SCAN on a slab, with HSE06 for the band edges that are marked so", "program": "dft", "known_error": "In our tests on ten faces, ionisation energies were on average 0.4 eV off in HSE06 and 0.8 in r²SCAN, and up to 1.1 and 1.7 too low (MgO), and seven faces' affinities 0.3 and 0.4 eV off on average, and up to 0.9 and 1.2; the surface energy is untested."}, "notes": ["The band edges are the crystal's own, and leave out the face's states in the gap.", "The cut breaks 26.9 Ba–O (2.89 to 2.99 Å) and 3.4 Y–O (2.22 Å) bonds per nm², for the two new faces together.", "The slab is bare and stoichiometric. A learned potential (PET-OMat) chose its cut and starting positions, from which r²SCAN relaxed it, with its middle held. A reconstruction may have been missed.", "The values leave out spin–orbit coupling.", "The remaining notes are on the crystal's structure and ground state.", "The gap in r²SCAN is typically 20 to 30% too narrow, by our tests."], "caution": "Some of these results are doubtful; see the notes after them.", "values": {"surface_energy_J_per_m2": 0.97, "ionisation_energy_eV": 3.83, "electron_affinity_eV": 0.19, "ionisation_energy_hse06_eV": 4.54, "electron_affinity_hse06_eV": -0.16, "gap_at_face_eV": 2.99, "empty_surface_states_below_conduction_bottom_eV": 0.64, "tensile_surface_stress_averaged_over_directions_N_per_m": 0.6, "outer_atoms_move_out_from_slab_middle_A": {"O": -0.09}}, "structure": {"cell": {"a": 5.933, "b": 13.514, "c": 5.962}, "sites": [["Ba", "4i", 0, 0.3528, 0], ["Ba", "4j", 0, 0.1482, 0.5], ["Y", "2a", 0, 0, 0], ["Sb", "2c", 0.5, 0, 0.5], ["O", "4i", 0, 0.1661, 0], ["O", "4j", 0, 0.3495, 0.5], ["O", "8o", 0.2616, 0, 0.2672]], "relaxed_in": "r²SCAN", "starting_structure": "a guess, made by putting other elements into another crystal's structure, and relaxing or resizing it with learned potentials", "slab": {"atoms": 70, "thickness_A": 20.1, "surface_cell": {"a": 7.38, "b": 8.41, "gamma": 106.5}}}, "ground_state": {"method": "r²SCAN", "program": "dft", "energy_above_hull_meV_per_atom": 0, "magnetic_order": "none"}, "notes_on_the_results": {"notes": ["The lowest of the face's empty states lies only 0.83 eV under the vacuum level, and so may reach well outside the face."]}, "run_times": {"this_property": ["The learned potential PET-OMat, first guess at the structure, which DFT may not use (14 atoms): 9 s on 4 vCPUs (Intel Xeon).", "The learned potential PET-OMat, screening and relaxations of candidate slabs, 3 runs (at most 128 atoms): from 61 s (1 face) to 10 min (14 faces) on 16 vCPUs, summing to 13 min.", "r²SCAN relaxation in a fixed cell, 6 runs (cell with vacuum): from 8 s (28 atoms, 9 k-points, 5 steps) to 2.0 min (112 atoms, 4 k-points, 7 steps) on 16 vCPUs, summing to 4.0 min.", "r²SCAN single point, 5 runs: from 11 s (14 atoms, 4×4×4 k-mesh) to 38 s (28 atoms, 16 k-points, cell with vacuum) on 4 vCPUs (Intel Xeon), summing to 98 s.", "r²SCAN single point, 7 runs (cell with vacuum): from 12 s (42 atoms, 9 k-points) to 46 s (112 atoms, 6 k-points) on 16 vCPUs, summing to 2.8 min.", "r²SCAN single point with band energies, 3 runs (cell with vacuum): from 30 s (42 atoms, 16 k-points, bands at 28 k-points) to 96 s (70 atoms, 9 k-points, bands at 20 k-points) on 16 vCPUs, summing to 3.4 min.", "r²SCAN single point with band energies (14 atoms, 36 k-points, bands at 1 k-point): 9 s on 4 vCPUs (Intel Xeon).", "HSE06 single point with band energies (14 atoms, 36 k-points, bands at 1 k-point): 8 s on 16 vCPUs (AMD EPYC).", "HSE06 single point, 3 runs (cell with vacuum): from 18 s (28 atoms, 9 k-points) to 1.9 min (70 atoms, 2 k-points) on 16 vCPUs, summing to 3.7 min.", "Together these used 7.3 vCPU-hours.", "These runs were for 3 cuts of its faces together."]}}